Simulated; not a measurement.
{"title": "Selective deposition: a molecule's loss from a full layer of HexSH [hexanethiol] on bare Cu(111), by heat", "notation": "A star marks what is bound to the surface. Where an atom or a bond is called the face's, it may be the layer's.", "scope": "Only a few sorts of loss were searched, and “the by-product” is whatever leaves the layer. The molecule's going back as it came isn't among them. What a scission leaves on the metal wasn't followed further. No other isomer of what leaves was searched.", "series": [{"series": "Selective deposition: a molecule's loss from a layer of HexSH [hexanethiol] on each surface, by heat", "what_changes": "the surface"}, {"series": "Selective deposition: a molecule's loss from a layer of each inhibitor on bare Cu(111), by heat", "what_changes": "the inhibitor"}], "method": {"slab": "The slab was cut from the bulk crystal, with 4 atomic layers. The lowest 2 are held at the bulk's places. Its pattern was then repeated in a wider cell. It carries a layer of C₆H₁₃S from HexSH, held by S–Cu bonds (HexSH → C₆H₁₃S* + ½ H₂), with 9 in the cell, or 6.1 per nm². Learned potentials proposed that packing, and it's full by our own criterion. For each sort of loss up to three molecules were tried, from the half that the potential finds better held (or the nearest pairs, for a disulfide), and the easiest is given. A weaker one may go sooner, and the last ones later. For this record DFT relaxed all but the 54 held atoms of the slab's 288 (Cu₁₀₈C₅₄H₁₁₇S₉), in a periodic cell of 13.08 by 13.08 Å at 120° (1.48 nm²) that is 32.5 Å high.", "dft": "Plane-wave PAW DFT, with a cutoff of 510 eV (around which the plane waves fade out), a 2×2 mesh of k-points shifted from Γ by 0.5 and 0.5 of a step, Gaussian smearing of 0.2 eV and a dipole correction. Each gas is one molecule in a box, at the same cutoff. Structures were converged on r²SCAN+rVV10's own forces, to 0.03 eV/Å unless a doubt says otherwise, by our optimiser, in which a learned potential only chooses the next point. Each energy is then a single point with a search for lower electronic states, magnetic ones included. The values in optB88-vdW, rev-vdW-DF2 and RPBE are such single points on r²SCAN+rVV10's structures, and not those methods' own minima or saddles. RPBE has no dispersion term, so can put a state that dispersion binds, as it does a large adsorbed molecule, far too high.", "search_for_reactions": "The sorts of reaction were chosen by rule, from the molecule's groups and the face's sites. Each was searched with the potential PET-MAD (PET-MAD-S 1.6, learned from r²SCAN without spin), with D3(BJ) added, from many conformers at a few sites of each kind, by climbing from half-made bonds and by driving them. DFT followed the likeliest paths of the likeliest sorts, going by their tops and by how firmly their products are held. A product is its own path's, where one was joined, and a lower one may lie at another site. A saddle has a negative curvature in DFT, and was followed down on both sides. No barrier was searched for between the layer and a path's own start. A lower path, or another reaction altogether, may exist.", "warnings": "The optimiser's points go through the program's interface for dynamics, which can warn of a trajectory's energy whenever the search jumps to an unrelated structure. A real change of electronic state at a given structure shows against its single point, and is then listed as a doubt.", "states": "All of these are r²SCAN+rVV10's, unless a key names another method. An atom's number is its place in the cell, and a bonded neighbour is any atom within about 1.3 times the sum of the covalent radii, which at a saddle can be a mere contact. Energies count from the surface before the step, with any arriving gas far away. An imaginary wavenumber is from DFT's curvature along a direction that the optimiser's model gave, so its size is a lower limit. The dipole is the whole cell's, and is positive where its positive end is on top. Lists of vibrations hold the other atoms still, and so can give a smaller imaginary one. Positions are those of the molecule and the atoms that hold it, with the vacuum along +z."}, "known_errors": ["This method's transition states missed our check against measurements: r²SCAN+rVV10 put 18 of 19, mostly of small molecules on silicon and metals, lower against the gas than experiments do, and was off by 0.38 eV on average (76% of their mean size, or 3.7 decades in a rate at 250 °C), and rev-vdW-DF2 by 0.30 eV (59%). A second check judged r²SCAN+rVV10's mean errors by pass marks that we fixed beforehand. Its measurements are mostly of small molecules, and its desorptions mostly of weakly bound ones, near 200 K. The 55 free-energy barriers to desorption from metals were 22% off, mostly too high, which passes, but is no better than guessing one value for all (rev-vdW-DF2 was 30% off, mostly too low, and misses). Without Au and Ag r²SCAN+rVV10's error is 32%, which would miss. The 31 on bare oxides and graphite were 18% off, which passes (rev-vdW-DF2 was 29% off, and misses). The 20 prefactors of desorption were 1.5 decades off, mostly too high, which only just passes, but is no better than guessing one value for all. The 16 free-energy barriers to a first reaction on metals were 26% off, mostly too low, which misses (rev-vdW-DF2 was 26% off, mostly too low, and misses). The 14 free-energy barriers to a layer's decomposition on metals were 51% off, mostly too high, which misses, and is no better than guessing one value for all (rev-vdW-DF2 was 50% off, and misses). The worst was four times too high, in a perfect layer that left its fragments no free site, and 3 more layers gave no value. The 10 chances that a precursor reacts at a collision were 4.2 decades off, too high in 8, which misses, and is no better than guessing one value for all (rev-vdW-DF2 was 4.0 decades off, too high in 8, and misses). About half of those references are our estimates from the dose that saturates a face, whereas the calculation is for its best site. The 12 chances that H₂ or CH₄ reacts at a collision with a metal were 1.6 decades off, too high in 12, which passes (rev-vdW-DF2 was 1.0 decades off, too high in 10, and passes). The 43 full layers' densities were 27% off, which misses. On metals the outcome was right for 42 of 43 molecules that react on heating, and 18 of 27 that leave whole, which misses. Another 5 of its slowest cases hadn't ended. No rate was checked for a precursor of Mo, Ru or Hf, on a native oxide, or for any precursor on a layer.", "Outside the rates, energies are electronic ones, extrapolated to no smearing, with no zero-point, thermal or entropy terms and no spin–orbit coupling. They hold for this slab and coverage, and the slab's size wasn't varied for this case.", "The layer is one small, perfect patch, and its neighbours' rearranging adds noise to every energy. A molecule beside a gap, a step or an earlier loss may go much sooner. One that has made further bonds to the face or to its neighbours, which this layer leaves out, may go much later.", "These are calculated steps on ideal slabs, and no forecast of whether or where a film grows, even where the methods agree. A rule that we built on such steps called 22 of 50 published cases of selective deposition rightly (44%), where always saying “no selectivity” gets 25."], "doubts": ["Some of these results are doubtful; see the notes after them."], "reactions": [{"sort": "S–C scission", "equation": "C₆H₁₃S* → C₆H₁₃* + S*", "reacting_bonds": {"where_the_path's_search_began": "with the C brought to a Cu atom bonded to nine Cu and one S, for the third molecule that was tried", "bonds_to_break": ["S155–C154"], "pairs_that_the_search_drew_together": ["C154–Cu99"]}, "outcome": "One saddle was found on the path.", "values": [{"quantity": "energy of the highest saddle, from the surface before it", "eV": {"r²SCAN+rVV10": 1.56, "optB88-vdW": 1.4, "rev-vdW-DF2": 1.43, "RPBE": 1.6}, "agreement": "The slab's 3 methods with dispersion agree on the sign, and span 0.16 eV, or 10% of r²SCAN+rVV10's value. RPBE, without dispersion, has the same sign as r²SCAN+rVV10."}, {"quantity": "reaction energy with all the products on the surface, from the surface before it", "eV": {"r²SCAN+rVV10": 1.42, "optB88-vdW": 1.26, "rev-vdW-DF2": 1.31, "RPBE": 1.48}, "agreement": "The slab's 3 methods with dispersion agree on the sign, and span 0.16 eV, or 11% of r²SCAN+rVV10's value. RPBE, without dispersion, has the same sign as r²SCAN+rVV10."}], "states": [{"state": "the path's start", "is": "a minimum", "energy_eV": 0.0, "lengths_Å": {"S155–C154": 1.85, "C154–Cu99": 3.22}}, {"state": "the saddle", "is": "a saddle", "energy_eV": 1.56, "lengths_Å": {"S155–C154": 2.63, "C154–Cu99": 2.26}, "imaginary_wavenumber_per_cm": 153, "bonded_neighbours_Å": {"Cu99": "S155 2.20, C154 2.26, Cu89 2.53, Cu100 2.53, Cu95 2.59, Cu108 2.59, Cu82 2.70, Cu94 2.70", "C154": "H168 1.09, H167 1.09, C153 1.51, Cu99 2.26", "S155": "Cu94 2.17, Cu82 2.17, Cu99 2.20"}, "bader_charges_e": {"Cu99": 0.32, "C154": -0.16, "S155": -0.6}, "work_function_eV": 3.06, "dipole_e_Å": 1.54, "other_bonds_since_the_reactants": "Cu62–Cu99, Cu72–Cu99 and Cu81–Cu99 parted"}, {"state": "the path's end", "is": "a minimum", "energy_eV": 1.42, "lengths_Å": {"S155–C154": 3.07, "C154–Cu99": 2.03}, "bonded_neighbours_Å": {"Cu99": "C154 2.03, S155 2.28, Cu100 2.59, Cu89 2.59, Cu82 2.70, Cu94 2.71, Cu95 2.72, Cu108 2.73", "C154": "H168 1.09, H167 1.09, C153 1.52, Cu99 2.03", "S155": "Cu94 2.16, Cu82 2.16, Cu99 2.28, Cu83 2.42"}, "bader_charges_e": {"Cu99": 0.34, "C154": -0.18, "S155": -0.67}, "work_function_eV": 3.17, "dipole_e_Å": 1.45, "other_bonds_since_the_reactants": "Cu83–S155 formed, and Cu62–Cu99, Cu72–Cu99 and Cu81–Cu99 parted"}], "vibrations_at_its_top": {"method": "r²SCAN+rVV10, harmonic, with imaginary wavenumbers written as negative", "moving_atoms": "CH2CuS", "zero_point_energy_less_the_reactants_eV": -0.06, "wavenumbers_per_cm": [3148, 3054, 1400, 1065, 892, 712, 567, 380, 348, 252, 240, 224, 141, 117, -109]}, "positions_Å": {"the saddle": "Cu82 -1.41 5.06 12.05; Cu94 -3.69 3.74 12.05; Cu99 -3.65 6.30 12.90; C153 -3.31 5.69 16.35; C154 -3.76 6.49 15.14; S155 -2.64 4.54 13.77; H167 -4.85 6.56 15.05; H168 -3.28 7.46 15.06", "the path's end": "Cu82 -1.40 5.08 12.02; Cu83 -1.50 2.58 12.28; Cu94 -3.71 3.74 12.02; Cu99 -3.58 6.19 13.16; C153 -3.34 5.75 16.27; C154 -3.84 6.63 15.13; S155 -2.48 4.27 13.71; H167 -4.93 6.74 15.18; H168 -3.40 7.63 15.19"}}, {"sort": "loss of an alkene", "equation": "C₆H₁₃S* → C₆H₁₂ + SH*", "reacting_bonds": {"where_the_product's_search_began": "with a hydrogen going to an S atom bonded to one C and three Cu, for the second molecule that was tried", "bonds_to_form": ["H226–S215"], "bonds_to_break": ["S215–C214", "C213–H226"]}, "outcome": "No path for this step was found, so the barrier is unknown. The search ended thus: “It reacted in another way first.” The product is the lowest that a separate search with the potential found, relaxed by DFT.", "values": [{"quantity": "reaction energy with the by-product in the gas, from the surface before it", "eV": {"r²SCAN+rVV10": 1.81, "optB88-vdW": 1.92, "rev-vdW-DF2": 1.61, "RPBE": -0.57}, "agreement": "The slab's 3 methods with dispersion agree on the sign, and span 0.31 eV, or 17% of r²SCAN+rVV10's value. RPBE, without dispersion, has the opposite sign to r²SCAN+rVV10."}], "states": [{"state": "the surface after the step", "is": "a minimum", "lengths_Å": {"H226–S215": 1.36}, "bonded_neighbours_Å": {"S215": "H226 1.36, Cu104 2.30, Cu84 2.32", "H226": "S215 1.36"}, "bader_charges_e": {"S215": -0.38, "H226": -0.05}, "work_function_eV": 3.06, "dipole_e_Å": 1.54}]}], "other_sorts_that_were_searched": [{"sort": "joining as a disulfide", "equation": "2 C₆H₁₃S* → (C₆H₁₃S)₂", "outcome": "The potential ranked it behind those above, so DFT didn't follow it."}], "rates": {"about": "Rates are by transition-state theory, from each named method's energies on r²SCAN+rVV10's structures, with a value for each temperature. The spread is the range of the methods' logarithms. rev-vdW-DF2 and optB88-vdW are close kin, so their agreement shows little. Gases are ideal, with their translation, rigid rotation, symmetry number and spin. Calculated vibrations are r²SCAN+rVV10's harmonic ones, of the whole molecule and of the surface's light atoms that it engages. A small imaginary one counts as real, and any under 50 cm⁻¹ is raised to that. Estimated vibrations come from a rule of ours, which turns a gas's rigid motions into soft vibrations and is fitted to calculated ones, so their prefactors are only typical ones. On 919 calculated states, most of them outside that fit, it misses the free energy's thermal part by 12% on average (about 13-fold in a rate at 280 °C), and by far more with bulky ligands, so it's shifted to match a like calculated state where there is one. Every site is taken to cover 0.2 nm², to match the calculated one, to ignore its neighbours and to trap each molecule that strikes it while it's empty. Desorption follows from that by detailed balance. “At once” marks a constant over kT/h, about 10¹³ s⁻¹, where this theory fails and no spread is given. A reaction's rate is how fast an unreacted site is converted for good, if that were its only reaction. A product can fall back until its by-product leaves, or until a further step uses it up, which is assumed to take a second. Only the time that a site spends unreacted is counted, so a rate can exceed that step's. A layer's group that leaves as a molecule counts as lost only once it's in the gas. Tunnelling, other conformers and a weakly bound molecule's free gliding are left out, so the spread isn't the whole error. These are single steps on an ideal face, and not rates of growth.", "celsius": [150, 250, 350, 450], "reactions": [{"equation": "C₆H₁₃S* → C₆H₁₃* + S*", "note": "By r²SCAN+rVV10 at 150 °C its product mostly falls back, so its rate rests on the assumed further step, and would be higher if that is quicker, as when its parts move apart on the metal or one of them desorbs.", "vibrations": "calculated and estimated", "over_its_transition_state": {"log10_prefactor_per_second_at_250_C": 13.0, "arrhenius_activation_energy_eV_at_250_C": {"r²SCAN+rVV10": 1.53, "rev-vdW-DF2": 1.4, "optB88-vdW": 1.37}, "log10_rate_constant_per_second": {"r²SCAN+rVV10": [-5.2, -1.7, 0.7, 2.4], "rev-vdW-DF2": [-3.7, -0.5, 1.7, 3.3], "optB88-vdW": [-3.3, -0.2, 1.9, 3.4], "spread": [1.9, 1.5, 1.2, 1.0]}}, "log10_reverse_rate_constant_per_second": {"r²SCAN+rVV10": [11.4, 11.8, 12.0, 12.3], "rev-vdW-DF2": [11.5, 11.9, 12.2, 12.4], "optB88-vdW": [11.2, 11.7, 12.0, 12.2], "spread": [0.3, 0.2, 0.2, 0.2]}, "log10_rate_of_first_reaching_its_product_per_site_per_second": {"r²SCAN+rVV10": [-5.2, -1.7, 0.7, 2.4], "rev-vdW-DF2": [-3.7, -0.5, 1.7, 3.3], "optB88-vdW": [-3.3, -0.2, 1.9, 3.4], "spread": [1.9, 1.5, 1.2, 1.0]}, "log10_rate_per_site_per_second_if_it_were_the_only_reaction": {"r²SCAN+rVV10": [-16.5, -13.4, -11.4, -9.9], "rev-vdW-DF2": [-15.2, -12.4, -10.5, -9.1], "optB88-vdW": [-14.6, -11.9, -10.0, -8.7], "spread": [1.9, 1.5, 1.4, 1.2]}}, {"equation": "C₆H₁₃S* → C₆H₁₂ + SH*", "note": "No path was found, so it has no rate."}]}, "notes_on_the_results": {"doubts": ["In C₆H₁₃S* → C₆H₁₃* + S* nothing was followed to the gas. Its products lie where the path ended, which may be far above their lowest places. So the molecule may decompose nearly as fast as it crosses that top."]}, "run_times": ["r²SCAN+rVV10 relaxation, with the learned potential PET-MAD choosing the steps, 2 runs (270 to 288 atoms): 210 to 636 s each on 16 vCPUs (AMD EPYC, Intel Xeon).", "r²SCAN+rVV10 single point, with a search for lower electronic states, 7 runs (270 to 288 atoms): 1,930 to 4,476 s each on 16 vCPUs (AMD EPYC, Intel Xeon).", "search for the step's paths with the learned potential PET-MAD and D3(BJ), 3 runs (288 atoms): 1,526 to 7,276 s each on 32 vCPUs (AMD EPYC, Intel Xeon).", "r²SCAN+rVV10 search for saddles and their ends in the DFT code, with the learned potential PET-MAD choosing the steps, 2 runs (288 atoms): 4,406 to 12,656 s each on 16 vCPUs (AMD EPYC).", "rev-vdW-DF2 single point, with a search for lower electronic states, 2 runs (270 to 288 atoms): 986 to 1,291 s each on 16 vCPUs (AMD EPYC, Intel Xeon).", "optB88-vdW single point, with a search for lower electronic states, 2 runs (270 to 288 atoms): 958 to 2,791 s each on 16 vCPUs (AMD EPYC, Intel Xeon).", "RPBE single point, with a search for lower electronic states, 2 runs (270 to 288 atoms): 915 to 1,243 s each on 16 vCPUs (AMD EPYC, Intel Xeon).", "rev-vdW-DF2 single points on 2 structures in the DFT code, with a search for lower electronic states (288 atoms): 7,870 s on 16 vCPUs (Intel Xeon).", "optB88-vdW single points on 2 structures in the DFT code, with a search for lower electronic states (288 atoms): 4,063 s on 16 vCPUs (Intel Xeon).", "RPBE single points on 2 structures in the DFT code, with a search for lower electronic states (288 atoms): 2,605 s on 16 vCPUs (Intel Xeon).", "search for the lowest product with the learned potential PET-MAD and D3(BJ) (288 atoms): 849 s on 32 vCPUs (AMD EPYC).", "r²SCAN+rVV10 relaxation of a molecule in the DFT code, with the learned potential PET-MAD choosing the steps (18 atoms): 45 s on 8 vCPUs (Intel Xeon).", "r²SCAN+rVV10 single point of a molecule in the DFT code, with a search for lower electronic states (18 atoms): 142 s on 8 vCPUs (Intel Xeon).", "r²SCAN+rVV10 search near a path's top in the DFT code, with the learned potential PET-MAD choosing the steps, 2 runs (288 atoms): 1,457 to 3,103 s each on 16 vCPUs (AMD EPYC).", "rev-vdW-DF2 single point of a molecule in the DFT code, with a search for lower electronic states (18 atoms): 87 s on 8 vCPUs (Intel Xeon).", "optB88-vdW single point of a molecule in the DFT code, with a search for lower electronic states (18 atoms): 79 s on 8 vCPUs (Intel Xeon).", "RPBE single point of a molecule in the DFT code, with a search for lower electronic states (18 atoms): 50 s on 8 vCPUs (Intel Xeon).", "r²SCAN+rVV10 force constants by finite differences in the DFT code, 2 runs (288 atoms): 1,819 to 3,249 s each on 16 vCPUs (AMD EPYC, Intel Xeon)."]}